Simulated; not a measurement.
{"formula": "Cs3Fe2F9", "space_group": "P6_3/mmc", "property": "lattice thermal conductivity", "of": {"temperature_K": 600}, "method": {"name": "the phonons' Boltzmann equation with three-phonon, four-phonon and isotope scattering but none by spins, and wave-like tunnelling between branches, on forces from r²SCAN+U", "program": "The DFT code, phono3py 4.13 and FourPhonon 1.3, with our own scripts for the force constants", "known_error": "In our tests near 300 K, some in PBEsol, crystals that were too anharmonic for this method or had imaginary modes came out at 0.3 to 4 times the measured value."}, "notes": ["The forces are those of the antiferromagnetic state that was calculated, at 0 K. Heat that the spins carry is left out, and so is their scattering of phonons. That scattering would lower the lattice's part, above all where the spins are disordered. In our test at 300 K, MnF₂, MnO and MnTe, and NiO and Fe₂O₃ with a U, came out at 0.7 to 1.4 times their measured conductivities, but Cr₂O₃ at 3.4 times.", "An element's sites are numbered in the order in which the structure lists them.", "Wavevectors q are in the reciprocal axes of the conventional cell.", "The remaining notes are on the crystal's structure and ground state.", "The crystal's relaxation began in space group P-62c with 28 atoms in the primitive cell, and ended within 0.03 Å of the higher symmetry of space group P6_3/mmc.", "In our tests on five chlorides and bromides, the gap in r²SCAN with a U was up to 1.5 eV too narrow. We have tested no fluoride, whose gap may be several eV too narrow.", "r²SCAN+U can choose the wrong magnetic order, or give one to a crystal that really has none."], "caution": "Some of these results are doubtful; see the notes after them.", "values": {"conductivity_W_per_m_K": null}, "structure": {"cell": {"a": 6.34, "c": 14.755}, "sites": [["Cs", "2c", "1/3", "2/3", 0.25], ["Cs", "4f", "1/3", "2/3", 0.5687], ["Fe", "4e", 0, 0, 0.1513], ["F", "6h", 0.867, 0.734, 0.25], ["F", "12k", 0.151, 0.302, 0.093]], "relaxed_in": "r²SCAN+U (U = 2.5 eV on Fe)", "starting_structure": "a calculated one from the Materials Project"}, "ground_state": {"method": "r²SCAN+U", "program": "dft", "energy_above_hull_meV_per_atom": 0, "magnetic_order": "antiferromagnetic", "kind_of_order_is_decided_in_this_method": false}, "notes_on_the_results": {"notes": ["The conductivity isn't settled, since in displacements as large as thermal motion's at 600 K the cubic forces are 36.1% of the harmonic ones, and we trust force constants of the lattice at rest only up to 30%. The fitted force constants give no imaginary phonon.", "Its phonons' widths are on average 15.4% of their frequencies, counting none as over 100%, where we trust this perturbation theory only up to 8%. Without four-phonon scattering, whose calculated rates are unsure once they are so high, the mean width would be 6.9%. The solution itself came to 0.59 W/(m K), as a mean over directions. That and the figures below may be far off, and count as no values. In our tests, crystals that were too anharmonic mostly came out at 0.4 to 0.9 times their measured conductivities, but CuI at 4 times. The force constants were fitted to the forces in 46 randomly displaced supercells, with Born charges found by perturbation theory with PBEsol+U, on the crystal as relaxed in that, with a U of 3.5 eV on Fe.", "By direction, the solution came to 0.55 W/(m K) in the plane of a and b, and 0.66 along c.", "The heat capacity is 2.18 MJ/(m³ K). In displacements as large as classical thermal motion's, the cubic forces are 36% of the harmonic ones. The strongest bonds set that figure, which says little of a loosely held atom. Over all the modes, most of which carry little heat, the phonons' widths are on average 15.4% of their frequencies, and would be 6.9% without four-phonon scattering. Four-phonon collisions make 24% of the scattering of those that carry the heat.", "Half of the heat is carried by phonons below 35 cm⁻¹, and nine tenths below 244, in a spectrum that reaches 578 and whose widest gap runs from 445 to 510. Half is carried by free paths of over 2.9 nm, in modes that hold 1.4% of the heat capacity. Half is carried by phonons that are faster than 1.6 km/s, and half by those that live longer than 1.9 ps. These medians follow whichever modes still carry the heat, so more scattering can raise them.", "By frequency, in steps of 50 cm⁻¹ from zero, the shares of the heat are 63, 15, 1, 2, 8, 2, 0, 1 and 3%, with 2% above 450. By branch, counted from the lowest at each wavevector, the first 6 carry 18, 15, 16, 3, 8 and 2%, and the other 78 together 38%.", "These are the 8 modes with the largest shares of the heat on this mesh of 243 wavevectors, each with its number of equivalent wavevectors, its frequency, speed and lifetime, and their joint share: branch 1 at q = (1/9, 0, 1/3), ×12, 16 cm⁻¹, 1.6 km/s, 12 ps, 6.3%; branch 3 at q = (1/9, 0, 0), ×6, 21 cm⁻¹, 3.1 km/s, 6.0 ps, 6.1%; branch 5 at q = (1/9, 0, 1/3), ×12, 29 cm⁻¹, 2.7 km/s, 2.9 ps, 4.4%; branch 3 at q = (0, 0, 1/3), ×2, 20 cm⁻¹, 2.6 km/s, 11 ps, 3.6%; branch 1 at q = (1/9, 0, 0), ×6, 11 cm⁻¹, 1.6 km/s, 13 ps, 3.4%; branch 2 at q = (1/9, 0, 0), ×6, 11 cm⁻¹, 1.6 km/s, 9.7 ps, 2.8%; branch 2 at q = (1/9, 0, 1/3), ×12, 17 cm⁻¹, 1.6 km/s, 4.9 ps, 2.7%; branch 1 at q = (1/9, 1/9, 1/3), ×12, 22 cm⁻¹, 1.5 km/s, 4.9 ps, 1.8%. The modes nearest Γ also stand for the longer waves that the mesh misses, so their shares, and those of the lowest frequencies, depend on the mesh. The four-phonon rates are sampled at random, so the lifetime and share of a mode that is scattered mostly that way can be far off.", "It would be 22% higher without four-phonon scattering, the same with one isotope of each element, and the same by relaxation times. Tunnelling between modes gives 47% of it, or 0.28 W/(m K), which is left out of the shares of the heat above. Our own correction for the longest sound waves, which phono3py's mesh samples poorly, gives 7% of the conductivity. In grains of 100 nm, whose walls scatter every phonon, it is 0.56 W/(m K), or 95% as much. That includes 0.28 W/(m K) of tunnelling, which was calculated again with the walls' scattering added to the modes' widths. Of the heat in those grains, tunnelling aside, half is carried below 38 cm⁻¹ and nine tenths below 275, and the lowest three branches carry 46%. With tunnelling, the conductivity within such a grain is 0.53 W/(m K) along a, 0.53 along b and 0.63 along c. Tunnelling isn't calculated again for the mean values without four-phonon scattering and with one isotope of each element, but is held at 0.28 W/(m K).", "By the fitted force constants, the lowest optical mode at Γ is 36 cm⁻¹, moving the atoms mostly perpendicular to c, with 56% of its kinetic energy on Cs (38% on Cs1 and 18% on Cs2), 27% on F (17% on F2) and 17% on Fe; and the lowest mode of the waves that double the cell, at A, is 19 cm⁻¹, moving the atoms mostly perpendicular to c, with 60% of its kinetic energy on Cs (40% on Cs2 and 20% on Cs1), 24% on F (17% on F2) and 15% on Fe. Under 40 cm⁻¹ the fit can be off by tens of cm⁻¹, and can hide a weak instability. A mode can be low because its atoms are heavy, so these shares needn't show which atom is held most loosely.", "At 600 K its phonons are strongly damped. Heat then also shifts their frequencies, which is left out, and can change the value by a third or more.", "A separate calculation of its harmonic spectrum, by frozen waves, found no imaginary mode at its own wavevectors.", "The remaining notes are on the crystal's structure and ground state.", "The magnetic order is undecided, since the lowest states are too close to rank with confidence."]}, "run_times": {"this_property": ["Drawing of randomly displaced supercells: 2 s on 4 vCPUs (AMD EPYC).", "r²SCAN+U single point, 50 runs (spin-polarised): from 9 s (84 atoms, 2 k-points) to 1.7 min (112 atoms, 4 k-points) on 16 vCPUs, summing to 26 min.", "PBEsol+U single point (28 atoms, 32 k-points, spin-polarised): 22 s on 4 vCPUs (AMD EPYC).", "PBEsol+U single point (28 atoms, 108 k-points, spin-polarised): 15 s on 16 vCPUs (AMD EPYC).", "PBEsol+U relaxation (28 atoms, 32 k-points, spin-polarised, 7 steps): 20 s on 16 vCPUs (AMD EPYC).", "PBEsol+U single point with band energies, 2 runs (28 atoms, 108 k-points, spin-polarised): 23 s (bands at 12 k-points) and 51 s (bands at 41 k-points) on 16 vCPUs (AMD EPYC).", "PBEsol+U DFPT permittivity and Born charges with their ground state (28 atoms, 32 k-points, further k-points of its own for the field's response, spin-polarised): 44 s on 16 vCPUs (AMD EPYC).", "phono3py and FourPhonon, phonon Boltzmann transport with three-phonon scattering and randomly sampled four-phonon processes, after a fit of force constants to given forces (28 atoms, 243 three-phonon q-points): 3.1 min on 16 vCPUs (Intel Xeon).", "Together these used 8.5 vCPU-hours."]}}